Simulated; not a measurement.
{"formula": "Cs2RbRuO4", "space_group": "C2", "property": "relaxed structure and formation energy", "method": {"name": "r²SCAN", "program": "dft", "known_error": "On oxides and halides in our tests, it missed measured formation enthalpies by 0.07 eV per atom and volumes by 1% on average. Its competing phases and elements may have used any of our builds. Put on one zero, their energies agreed within 0.13 meV per atom in nine of ten, but about one magnetic run in fifty ended in another state."}, "notes": ["The hull is built from a list of measured and predicted phases of these elements, in the same method. Most of those were relaxed by a learned potential and then loosely by DFT, which in a few left the potential's cell as it was.", "In our tests the cohesive energies of 22 transition metals missed by 0.4 eV per atom on average, and a compound carries its elements' errors in proportion.", "A label such as Cs1 counts that element's sites, in the structure's order.", "The formation energy is relative to bcc Cs, bcc Rb, hcp Ru and O₂ molecules.", "Our list of phases has no other structure of this formula, so none was compared.", "Its gap is called direct or indirect in the zone of the magnetic cell, which is twice as large as the crystal's primitive cell and folds its bands.", "The calculation leaves out spin–orbit coupling, which is strong on Ru, and can change or remove the moments, and with them the order and any gap.", "r²SCAN can choose the wrong magnetic order, or give one to a crystal that really has none."], "caution": "Some of these results are doubtful; see the notes after them.", "structure": {"cell": {"a": 9.046, "b": 7.644, "c": 6.973, "beta": 130.34}, "sites": [["Cs", "2a", 0, 0, 0], ["Cs", "2b", 0, 0.7244, 0.5], ["Rb", "2a", 0, 0.5018, 0], ["Ru", "2b", 0, 0.2119, 0.5], ["O", "4c", 0.1454, 0.3101, 0.8132], ["O", "4c", 0.185, 0.096, 0.5179]], "relaxed_in": "r²SCAN", "before_relaxation": {"source": "a calculated one from the Alexandria database", "space_group": "I-4", "cell": {"a": 6.842, "c": 8.372}, "sites": [["Cs", "2a", 0, 0, 0], ["Cs", "2c", 0, 0.5, 0.25], ["Rb", "2b", 0, 0, 0.5], ["Ru", "2d", 0, 0.5, 0.75], ["O", "8g", 0.1635, 0.3168, 0.6571]]}}, "values": {"formation_energy_eV_per_atom": -1.406, "energy_above_hull_meV_per_atom": 39, "cohesive_energy_eV_per_atom": 3.88, "band_gap_eV": 0.92, "gap_is_direct": false, "least_direct_gap_eV": 0.93, "density_g_per_cm3": 4.67, "volume_Å3_per_atom": 22.97, "magnetic_order": "antiferromagnetic", "kind_of_order_is_decided_in_this_method": true, "net_moment_μB_per_formula_unit": 0.0, "dimensions_of_bonding": 3, "is_polar": true, "nearest_neighbours_Å": {"Ru–O": 1.82, "Rb–O": 2.75, "Cs–O": 2.93}, "neighbours": {"Cs1": "6 O (2 at 2.93, 2 at 2.95 and 2 at 3.36 Å)", "Cs2": "8 O at 3.09 to 3.71 Å and 1 Ru at 3.73 Å", "Rb": "6 O (2 at 2.75, 2 at 2.79 and 2 at 3.48 Å)", "Ru": "4 O (2 at 1.82 and 2 at 1.83 Å) [RuO₄, with angles of 101, 102, 122 and 132°]", "O1": "1 Ru at 1.83 Å, 2 Rb at 2.79 and 3.48 Å and 4 Cs (1 at 2.95 and 3 at 3.36 to 3.71 Å)", "O2": "1 Ru at 1.82 Å, 1 Rb at 2.75 Å and 3 Cs (1 at 2.93, 1 at 3.09 and 1 at 3.26 Å)"}, "shortest_distances_of_other_pairs_Å": {"Cs–Rb": 3.81, "Rb–Ru": 3.84, "Cs–Cs": 3.89}, "lowest_mixture_of_other_formulas": [{"formula": "Cs3RuO4", "space_group": "Pnma", "share_of_atoms": 0.5, "formation_energy_eV_per_atom": -1.446, "structure_is_from": "Alexandria"}, {"formula": "Rb4RuO5", "space_group": "P-1", "share_of_atoms": 0.312, "formation_energy_eV_per_atom": -1.461, "structure_is_by_analogy": true}, {"formula": "Cs2RuO3", "space_group": "P-62c", "share_of_atoms": 0.188, "formation_energy_eV_per_atom": -1.419, "structure_is_from": "our own calculations"}], "energy_above_that_mixture_meV_per_atom": 39}, "notes_on_the_results": {"notes": ["DFT reaches this structure both by itself and after a learned potential has taken the relaxation's first steps. No distortion of lower symmetry was looked for, except any that an order of spins or orbitals brings, so the crystal may be unstable against one.", "The crystal's relaxation began in space group I-4 with 8 atoms in the primitive cell, and didn't keep that symmetry.", "Without a U, the gap in r²SCAN of a compound with moments on an open d shell can be several times too narrow."]}, "run_times": {"relaxation_and_ground_state": ["The learned potential PET-MAD, first guess at the structure, which DFT may not use (8 atoms): 12 s on 4 vCPUs (AMD EPYC).", "r²SCAN single point, 11 runs: from 8 s (8 atoms, 108 k-points, light settings) to 24 s (16 atoms, 64 k-points, spin-polarised, light settings) on 4 vCPUs (Intel Xeon), summing to 3.0 min.", "r²SCAN single point, 8 runs (16 atoms, spin-polarised): from 5 s to 21 s (both of those: 64 k-points, light settings) on 16 vCPUs, summing to 97 s.", "r²SCAN relaxation, 3 runs (spin-polarised): from 6 s (8 atoms, 108 k-points, 6 steps) to 31 s (16 atoms, 30 k-points, 10 steps) on 16 vCPUs, summing to 44 s.", "r²SCAN relaxation, 2 runs (8 atoms, 4×4×4 k-mesh, spin-polarised): 11 s (2 steps) and 18 s (6 steps) on 4 vCPUs (Intel Xeon).", "r²SCAN single point with band energies, 3 runs (16 atoms, 100 k-points, spin-polarised): from 26 s (bands at 11 k-points) to 42 s (bands at 117 k-points) on 16 vCPUs (Intel Xeon), summing to 98 s.", "Together these used 78 vCPU-minutes."]}}